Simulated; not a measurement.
{"formula": "K6CoSe4", "space_group": "P6_3mc", "property": "Bader charges", "method": {"name": "r²SCAN+rVV10, with Bader's analysis of the density", "program": "our DFT code", "known_error": "In our tests on over 100 crystals, our DFT code's and VASP's mean charges of an element differed by 0.01 e in the median, and by about 0.3 e at most, in perchlorates, where our DFT code's match a calculation with all the electrons."}, "notes": ["A Bader charge is not an oxidation state: in a salt it's usually smaller, and in an alloy it also counts how the atoms share the space.", "Our own script averages the atoms' charges, and gives any maximum of the density on a bond between two like atoms of a non-metal or metalloid to those atoms.", "The remaining notes are on the crystal's structure and ground state.", "Without a U, the gap in r²SCAN+rVV10 of a compound with moments on an open d shell can be several times too narrow.", "r²SCAN+rVV10 can choose the wrong magnetic order, or give one to a crystal that really has none."], "structure": {"cell": {"a": 10.106, "c": 7.803}, "sites": [["K", "6c", 0.147, 0.853, 0], ["K", "6c", 0.4736, 0.5264, 0.3174], ["Co", "2b", "1/3", "2/3", 0.7021], ["Se", "2b", "1/3", "2/3", 0.0201], ["Se", "6c", 0.198, 0.802, 0.6028]], "relaxed_in": "r²SCAN+rVV10", "starting_structure": "a calculated one from the Materials Project"}, "values": {"mean_charges_e": {"K": 0.78, "Co": 0.76, "Se": -1.36}, "mean_basin_volumes_Å3": {"K": 22.7, "Co": 14.7, "Se": 45.2}}, "ground_state": {"method": "r²SCAN+rVV10", "program": "our DFT code", "energy_above_hull_meV_per_atom": 0, "magnetic_order": "antiferromagnetic"}, "notes_on_the_results": {"notes": ["The basins leave out 4% of the cell, where the density is under 0.001 electrons per bohr³."]}, "run_times": {"this_property": ["Our DFT code, r²SCAN+rVV10 single point with Bader charges (22 atoms, 80 k-points, spin-polarised): 90 s on 16 vCPUs (AMD EPYC)."]}}